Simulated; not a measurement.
{"formula": "Mo3PtN", "space_group": "Pm-3m", "property": "optical response and colour of a metal", "method": {"name": "r²SCAN", "program": "dft", "known_error": "In our tests on 21 metals, its reflectance near 633 nm missed the measured one by 4 percentage points in the median, but by 19 to 28 in copper, TiN and AuAl₂, and in an earlier test by 38 in VN."}, "notes": ["The spectrum is that of independent particles, without local fields or spin–orbit coupling. The free electrons' damping isn't calculated, but taken as 0.1 eV. The transitions between bands are smeared by 0.1 eV, and their lifetimes, which would smooth peaks and dips, are left out.", "A reflectance is a flat surface's at normal incidence, and the colour is that of its mirror reflection in daylight. They and ε are means over polarisations. The film is free-standing and has that mean ε, and the sunlight is AM1.5G. The sphere is far smaller than the wavelength, and a value for a range is a mean over photon energy. The dip is the lowest clear local minimum from 390 to 750 nm, and its place is only rough.", "The lowest plasmon is taken as the first energy at which ε₁ rises through zero with an ε₂ under 2, or under 5 if that zero is sharp. The strongest peak of energy loss can lie far higher. Over 8 eV ε₁ often grazes zero, so the plasmon can be many eV wide, and another zero could have counted. Its energy hasn't been tested against measurement."], "structure": {"cell": {"a": 4.079}, "sites": [["Mo", "3c", 0, 0.5, 0.5], ["Pt", "1a", 0, 0, 0], ["N", "1b", 0.5, 0.5, 0.5]], "relaxed_in": "r²SCAN", "starting_structure": "a calculated one from the Open Quantum Materials Database"}, "values": {"unscreened_plasma_energy_of_free_electrons_eV": 5.7, "lowest_plasmon_eV": 11.77, "interband_onset_eV": null, "reflectance_percent": {"450 nm": 68, "550 nm": 57, "633 nm": 54, "650 nm": 56}, "permittivity_at_633_nm": {"ε1": -0.81, "ε2": 20}, "dip_in_reflectance": {"wavelength_nm": 610, "reflectance_percent": 53}, "interband_ε2": {"0.5 eV": 112, "0.75 eV": 59, "1 eV": 45, "1.25 eV": 36, "1.5 eV": 35, "2 eV": 20, "3 eV": 13, "5 eV": 11}, "plasmonic_quality_−ε1/ε2_at_633_nm": 0.04, "colour_CIELAB": {"L*": 80, "a*": -1, "b*": -8, "C*": 9}, "sunlight_absorbed_by_an_opaque_piece_percent": 32, "daylight_through_a_10_nm_film_percent": 16, "absorption_of_a_small_sphere_in_water_um2_per_um3": {"400 to 700 nm": 12, "700 to 1350 nm": 3.7}, "mean_interband_ε2_from_800_to_2500_nm": 52}, "ground_state": {"method": "r²SCAN", "program": "dft", "energy_above_hull_meV_per_atom": 65, "magnetic_order": "none"}, "notes_on_the_results": {"notes": ["The mean ε₁ first rises through zero at 1.98 eV, but with an ε₂ of 20 that is too damped to count as a plasmon. The lowest zero that is sharp, or has little loss, is the plasmon at 11.77 eV.", "Up to 8 eV, the mean ε₂ of the transitions between bands has a local peak of 33 at 2.4 eV. It is already over 1 at 0.3 eV, the lowest energy that is looked at, so no onset is given. A clear window, in which it stays under 1 just above the plasmon, is looked for only where the plasmon lies under 5 eV.", "Between 0.5 and 5 eV, a small sphere of it in water absorbs with its most prominent peak at 1.92 eV, where its cross-section for each volume is 11 μm² per μm³ and ε is −2.5 + 19i. By 5 eV that cross-section has risen further, to 50. The sphere's plasmon needs ε₁ near −3.5 and a small ε₂."]}, "run_times": {"this_property": ["r²SCAN single point with independent-particle optics (5 atoms, 864 k-points, 76 bands, k·p interpolation between the k-points): 27 s on 4 vCPUs (AMD EPYC)."]}}